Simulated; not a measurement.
{"formula": "ZrVGe", "space_group": "P4/nmm", "property": "plasma frequency and Fermi velocity", "method": {"name": "r²SCAN", "program": "The DFT code and BoltzTraP2 26.3.1", "known_error": "In our tests on 28 metals, its plasma frequencies missed the measured ones by 13% in the median and were mostly too high, most of all in the magnets Fe and FeSn, at 1.7 and 2.6 times the measured."}, "notes": ["BoltzTraP2 interpolated the bands from 637 irreducible k-points. The sums over the Fermi surface are at 300 K, without spin–orbit coupling. The plasma frequency is Drude's, unscreened. All electrons are taken to have one mean free path λ, which isn't calculated. Correlations that make electrons heavier are left out.", "These are the figures of the magnetic order that is given, and can change much with that order."], "caution": "The crystal's structure or ground state is in some doubt; see the notes after the results.", "values": {"plasma_frequency_eV": 3.22, "rms_fermi_velocity_1e5_m_per_s": 3.93, "resistivity_times_mean_free_path_1e-16_ohm_m2": 19.6, "lowest_plasma_frequency_eV": 1.95, "highest_plasma_frequency_eV": 3.69, "resistivity_times_mean_free_path_along_best_axis_1e-16_ohm_m2": 15.1, "resistivity_times_mean_free_path_along_worst_axis_1e-16_ohm_m2": 48.9}, "structure": {"origin_choice": 2, "cell": {"a": 3.728, "c": 7.335}, "sites": [["Zr", "2c", 0.25, 0.25, 0.3609], ["V", "2a", 0.75, 0.25, 0], ["Ge", "2c", 0.25, 0.25, 0.7514]], "relaxed_in": "r²SCAN", "starting_structure": "a calculated one from the Open Quantum Materials Database"}, "ground_state": {"method": "r²SCAN", "program": "dft", "energy_above_hull_meV_per_atom": 0, "magnetic_order": "antiferromagnetic"}, "notes_on_the_results": {"notes": ["The plasma frequency is 3.69 eV in the ab plane and 1.95 along c, with a root mean square of 3.22. On their own k-mesh, these sums have 0.44 states per eV and atom at the Fermi level.", "The resistivity times λ is 15.1 × 10⁻¹⁶ Ω m² in the ab plane and 48.9 along c, with a harmonic mean of 19.6.", "The remaining notes are on the crystal's structure and ground state.", "Only some starts reach its moments, and DFT often gives such a metal moments that the real one lacks, so this one's may not be real."]}, "run_times": {"this_property": ["r²SCAN single point with band energies, 7 runs (12 atoms, 484 k-points, spin-polarised): from 24 s (bands at 56 k-points) to 51 s (bands at 320 k-points) on 16 vCPUs (AMD EPYC), summing to 4.4 min.", "BoltzTraP2, band interpolation and Boltzmann transport, 4 runs (12 atoms, 16 bands): from 4 s (56 irreducible k-points) to 9 s (637 irreducible k-points) on 4 vCPUs (AMD EPYC), summing to 23 s.", "Together these used 72 vCPU-minutes."]}}